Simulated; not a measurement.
{"film": "amorphous Al₃O₃N", "gas": "H₂", "method": "Plane-wave PAW DFT in VASP 6.6.1, at Γ, in fixed periodic cells with one neutral molecule or atom of the gas. The learned potential PET-MAD-S 1.6, with D3, proposed the sites and paths, and chose the optimiser's steps. Any structure here was then relaxed on r²SCAN+rVV10's own forces, with a cutoff of 400 eV and VASP's standard PAW datasets for most non-metals. Those settings also gave the vibrations, and leave multiple bonds such as N₂'s about 1% too long. Energies are single points at those structures, with more accurate datasets and a cutoff of 600 eV, in r²SCAN+rVV10, rev-vdW-DF2, PBE0-D3(BJ) and r²SCAN. The last lacks long-range dispersion, and any of them may prefer another site or path than the first's. Spin is assumed to be absent. Energies have no zero-point or thermal term, unless they say so.", "cells": "The film is modelled by 6 periodic cells, with no surface, which were chosen from 12 for a low energy and a wide gap. First the learned potential PET-MAD-S 1.6 quenched them from the melt at a median of about 60 K/ps, with springs to keep hot anions from pairing. r²SCAN, in an earlier build of our DFT code, then aged each by keeping whichever of over 100 local disturbances lowered it, and r²SCAN+rVV10 relaxed it to zero stress. This case tried 5 of them, with their atoms relaxed again in VASP.", "check_against_measurements": "This case has no verdict of its own. r²SCAN+rVV10's medians, with zero-point energy, were compared with measurements by marks that were set beforehand. For He, Ne, H₂, O₂, Ar and N₂ in plain, melt-quenched amorphous SiO₂ they're 0.07 eV from silica glass's heats of solution on average, and five bind too strongly. That passes the mark of 0.1 eV, but is 64% of their mean size, so it shows little more than that they're small. SiO₂ of ordinary density that was built by bond switching does the same.", "known_errors": "These are in r²SCAN+rVV10, with percentages of the values' mean size. A case's cells scatter by 0.12 eV (33%) on average, as a standard deviation, so a median of five is itself rough. In cells of 22 films, nearly all of light elements, eight k-points, relaxing at the final settings, or single points in a second code (our DFT code) each moved the value by at most 0.006 eV (under 2%) on average, as did eight copies of the cell with one molecule, in the learned potential. A harder search from another seed found a site more than 0.05 eV lower in 1 of 30 cells, by 0.38 eV (57% of that one).", "film_alone": {"atoms_in_a_cell": {"Al": 48, "N": 16, "O": 48}, "density_g_per_cm3": 3.17, "median_gap_at_Γ_eV": {"r²SCAN+rVV10": 3.64, "rev-vdW-DF2": 3.13, "PBE0-D3(BJ)": 5.35, "r²SCAN": 3.71}}, "definitions": "A cell's energy of solution is that of moving one molecule or atom from the vacuum to the lowest site found in that cell, and is negative where it binds. The gas has to stay whole, with no new covalent bond, though it may bind to a metal's ion, and H₂O, NH₃, HF and H₂ to any cation. The potential relaxed it from dozens of starts in each cell, and r²SCAN+rVV10 from the lowest few of those. A real film also has rare sites that cells so small lack, which could hold the first of a gas more tightly. The gas's vibrations are harmonic, with the film held. One whose force constant is negative or under 0.05 eV/Å² is listed as soft, and is raised to that wherever it's used. The film's strain energy is that of its atoms as they stand, with the gas taken away, minus the relaxed film's. Two of the film's atoms count as bonded up to 0.33 Å beyond their covalent radii's sum, but not a metal to a metal, Si or Ge, nor two cations that only share an edge. A bond is listed as broken or made only if their distance also changes by more than 0.5 Å.", "cells_with_a_value": 5, "doubts": ["Some of these results are doubtful; see the notes after them."], "free_gas_in_r²SCAN+rVV10": {"bonds_Å": [0.742], "wavenumbers_per_cm": [4400]}, "median_energy_of_solution_eV": {"r²SCAN+rVV10": 0.35, "rev-vdW-DF2": 0.44, "PBE0-D3(BJ)": 0.26, "r²SCAN": 0.47}, "methods_with_dispersion_agree": {"on_the_sign": true, "spread_eV": 0.18, "as_a_percent_of_r²SCAN+rVV10's": 51}, "r²SCAN+rVV10's_median_with_the_gas's_zero-point_energy_eV": 0.51, "by_cell": {"cell 1": {"energy_above_the_free_gas_eV": {"r²SCAN+rVV10": 0.35, "rev-vdW-DF2": 0.45, "PBE0-D3(BJ)": 0.26, "r²SCAN": 0.47}, "r²SCAN+rVV10": {"zero-point_energy_above_the_free_gas's_eV": 0.16, "gas's_wavenumbers_per_cm": [280, 400, 490, 730, 780, 4310], "gas's_bonds_Å": [0.747], "nearest_contacts_Å": "H···Al 2.21, H···O 2.23, H···O 2.33, H···O 2.39, H···O 2.43, H···N 2.46", "gas's_Bader_charge": -0.03, "from_its_centre_to_the_untouched_film's_nearest_atom_Å": 2.21, "film's_largest_move_Å": "O 0.22", "film's_strain_energy_eV": 0.08, "film's_bonds_changed": "none", "gas's_atoms_from_its_centre_Å": "H 0.13 0.27 0.22; H -0.13 -0.27 -0.22", "film's_atoms_within_4_Å_of_that_centre": "Al 0.73 0.86 -1.91; O -0.87 -1.17 1.91; O -1.05 1.05 -2.00; O 0.58 -1.08 -2.18; O 0.59 2.35 -0.74; Al 0.93 -1.63 1.81; N 2.05 -0.05 1.74; O 2.41 0.42 -1.35; O -0.40 1.42 2.53; Al -1.19 2.49 -0.98; O 0.69 -2.94 0.64; Al 3.05 0.65 0.30; O -2.26 -2.26 -0.39; Al -2.48 -1.73 1.30; Al 1.25 0.98 2.97; Al -1.79 0.20 2.89; Al -0.84 -3.31 -0.21; N -1.92 2.93 0.70; Al -2.43 0.23 -2.63; O -3.18 -0.17 1.72; Al 2.25 -1.82 -2.25; Al -0.59 3.07 1.95; Al -0.45 -2.22 -3.07; Al 1.90 3.41 -0.16; O 3.12 2.38 0.68"}}, "cell 2": {"energy_above_the_free_gas_eV": {"r²SCAN+rVV10": 0.59, "rev-vdW-DF2": 0.66, "PBE0-D3(BJ)": 0.48, "r²SCAN": 0.71}, "r²SCAN+rVV10": {"zero-point_energy_above_the_free_gas's_eV": 0.2, "gas's_wavenumbers_per_cm": [510, 610, 670, 720, 830, 4300], "gas's_bonds_Å": [0.747], "nearest_contacts_Å": "H···O 2.04, H···O 2.10, H···O 2.19, H···O 2.30, H···Al 2.30, H···O 2.44", "gas's_Bader_charge": -0.04, "from_its_centre_to_the_untouched_film's_nearest_atom_Å": 2.21, "film's_largest_move_Å": "O 0.10", "film's_strain_energy_eV": 0.07, "film's_bonds_changed": "none", "gas's_atoms_from_its_centre_Å": "H 0.17 -0.27 -0.20; H -0.17 0.27 0.20", "film's_atoms_within_4_Å_of_that_centre": "Al 1.26 -0.59 1.81; O -0.38 0.04 2.28; O 1.31 -1.19 -1.61; O -1.77 1.56 -0.56; O -1.43 -1.52 -1.26; O 1.27 -2.12 0.96; N 1.23 1.90 -1.39; Al 2.01 1.80 0.22; Al -2.47 -0.01 -1.10; N 2.59 0.15 0.78; Al 1.35 0.39 -2.41; Al -1.83 -0.97 1.93; Al -0.47 2.59 -1.22; O -2.81 -0.29 0.68; Al -0.17 -1.72 -2.48; Al 2.61 -1.72 -0.36; O -0.12 -0.07 -3.32; Al 0.05 -3.35 0.82; O 1.33 2.95 1.38; N -1.33 -2.78 1.97; Al -2.57 2.94 0.30; O 1.57 -0.76 3.52; O -2.64 0.63 -2.88"}}, "cell 3": {"energy_above_the_free_gas_eV": {"r²SCAN+rVV10": 0.41, "rev-vdW-DF2": 0.44, "PBE0-D3(BJ)": 0.33, "r²SCAN": 0.54}, "r²SCAN+rVV10": {"zero-point_energy_above_the_free_gas's_eV": 0.17, "gas's_wavenumbers_per_cm": [310, 460, 550, 660, 850, 4270], "gas's_bonds_Å": [0.748], "nearest_contacts_Å": "H···O 2.07, H···Al 2.25, H···O 2.28, H···O 2.38, H···O 2.41, H···Al 2.53", "gas's_Bader_charge": -0.03, "from_its_centre_to_the_untouched_film's_nearest_atom_Å": 2.27, "film's_largest_move_Å": "O 0.13", "film's_strain_energy_eV": 0.09, "film's_bonds_changed": "none", "gas's_atoms_from_its_centre_Å": "H -0.26 0.18 -0.20; H 0.26 -0.18 0.20", "film's_atoms_within_4_Å_of_that_centre": "O 1.48 -0.23 -1.84; Al -0.18 -0.74 -2.25; O -0.59 1.08 2.07; O 1.40 -0.81 1.80; O -1.62 0.26 -2.02; O -2.00 -1.34 1.03; Al -2.16 0.39 1.46; N -2.25 1.84 0.27; N -0.74 -2.41 -1.59; Al 0.41 0.00 3.00; Al -0.91 2.61 1.29; Al 2.81 0.62 -1.02; Al -1.78 2.01 -1.68; Al -2.37 -2.04 -0.57; N 2.78 1.39 0.69; O 2.11 -2.44 -0.15; O 0.06 -3.05 1.15; Al 0.60 -3.23 -0.56; O 0.63 3.31 0.76; Al 3.16 -0.32 1.51; Al -1.20 -2.46 2.22; Al 1.76 -2.60 1.64; O -0.38 3.15 -1.76; Al 2.15 2.86 1.55; N -0.87 -1.26 3.63"}}, "cell 4": {"energy_above_the_free_gas_eV": {"r²SCAN+rVV10": 0.33, "rev-vdW-DF2": 0.41, "PBE0-D3(BJ)": 0.25, "r²SCAN": 0.45}, "r²SCAN+rVV10": {"zero-point_energy_above_the_free_gas's_eV": 0.17, "gas's_wavenumbers_per_cm": [320, 410, 640, 720, 850, 4280], "gas's_bonds_Å": [0.749], "nearest_contacts_Å": "H···Al 2.10, H···O 2.34, H···O 2.37, H···O 2.38, H···O 2.46, H···O 2.47", "gas's_Bader_charge": -0.03, "from_its_centre_to_the_untouched_film's_nearest_atom_Å": 2.11, "film's_largest_move_Å": "O 0.13", "film's_strain_energy_eV": 0.09, "film's_bonds_changed": "none", "gas's_atoms_from_its_centre_Å": "H -0.09 -0.09 0.35; H 0.09 0.09 -0.35", "film's_atoms_within_4_Å_of_that_centre": "Al -0.05 2.07 0.34; O -0.95 -1.85 -1.21; O -1.75 1.72 -0.06; O 1.82 -0.78 1.50; O 1.89 1.68 0.25; O -0.75 -1.86 1.80; O 0.13 2.27 -1.51; O 1.58 -0.55 -2.28; Al 2.83 0.03 0.21; N 0.02 1.65 2.42; Al -0.92 -2.83 0.35; Al 0.39 -1.88 -2.36; Al 1.37 0.47 2.68; Al -3.04 0.69 0.51; Al -2.50 -1.06 -1.78; Al 1.27 -2.50 1.85; Al -1.12 1.91 -2.74; O -2.33 0.48 -2.65; N -3.51 -0.88 -0.26; O 0.70 -3.55 0.42; O -2.92 0.48 2.21; Al 1.79 1.01 -3.10; Al -1.64 1.12 3.17; N 3.55 -1.38 -0.76; O -0.23 3.77 1.06; O 0.09 0.99 -3.86"}}, "cell 5": {"energy_above_the_free_gas_eV": {"r²SCAN+rVV10": 0.03, "rev-vdW-DF2": 0.11, "PBE0-D3(BJ)": -0.02, "r²SCAN": 0.16}, "r²SCAN+rVV10": {"zero-point_energy_above_the_free_gas's_eV": 0.14, "gas's_wavenumbers_per_cm": [320, 370, 470, 550, 650, 4290], "gas's_bonds_Å": [0.749], "nearest_contacts_Å": "H···O 2.24, H···O 2.48, H···O 2.61, H···O 2.61, H···O 2.64, H···Al 2.71", "gas's_Bader_charge": -0.01, "from_its_centre_to_the_untouched_film's_nearest_atom_Å": 2.54, "film's_largest_move_Å": "O 0.09", "film's_strain_energy_eV": 0.03, "film's_bonds_changed": "none", "gas's_atoms_from_its_centre_Å": "H 0.10 0.20 0.30; H -0.10 -0.20 -0.30", "film's_atoms_within_4_Å_of_that_centre": "O 1.26 1.28 1.89; O -2.36 1.13 0.25; O 0.84 -2.49 -0.47; O 2.20 -0.04 -1.52; Al -1.40 2.16 -0.82; O -0.57 1.48 -2.25; O -0.45 -1.80 2.11; Al 2.38 -1.53 -0.57; Al 0.89 -2.56 1.34; O -0.30 3.01 0.22; N 2.45 -1.55 1.34; Al -2.17 -1.43 1.87; O -2.76 -1.60 0.25; Al -3.17 -0.12 -0.73; Al 2.28 0.02 2.46; Al 0.95 2.89 1.44; N -2.01 0.15 2.92; Al 3.11 1.47 -1.22; Al -0.50 -0.73 3.57; O 1.97 2.75 -1.66; Al 0.87 2.16 -2.97; Al -2.88 1.52 1.93; N -3.08 0.87 -2.35"}}}, "notes_on_the_results": {"doubts": ["The gas broke up or bonded to the film in 28 of the learned potential's 1294 relaxations to a site. Those runs are left out. Many starts force it into tight places, so that share isn't a likelihood. Such a reaction could hold it more tightly, or carry it through in another form."]}, "run_times": ["r²SCAN+rVV10 relaxation and vibrations of the free gas, in VASP (2 atoms): 198 s on 16 vCPUs (AMD EPYC).", "single points in r²SCAN+rVV10, then rev-vdW-DF2, then r²SCAN, then PBE0-D3(BJ), in VASP, 16 runs (2 to 114 atoms): 162 to 1,632 s each on 16 vCPUs (AMD EPYC, Intel Xeon).", "r²SCAN+rVV10 relaxation of the film alone, in VASP, 10 runs (112 atoms): 139 to 378 s each on 16 vCPUs (AMD EPYC).", "the search for sites and paths with the learned potential PET-MAD-S 1.6, 5 runs (114 atoms): 2,356 to 6,698 s each on 16 vCPUs (AMD EPYC, Intel Xeon).", "r²SCAN+rVV10 relaxation of the gas at a site, in VASP, 19 runs (114 atoms): 112 to 465 s each on 16 vCPUs (AMD EPYC, Intel Xeon).", "r²SCAN+rVV10 search for the saddle at a top, in VASP, 27 runs (114 atoms): 240 to 2,263 s each on 16 vCPUs (AMD EPYC, Intel Xeon).", "r²SCAN+rVV10 relaxations from both sides of the highest top, in VASP, 5 runs (114 atoms): 783 to 1,255 s each on 16 vCPUs (AMD EPYC, Intel Xeon).", "single points in r²SCAN+rVV10, in VASP, 10 runs (112 atoms): 165 to 307 s each on 16 vCPUs (AMD EPYC, Intel Xeon).", "r²SCAN+rVV10 vibrations of the gas in the held film, in VASP, 10 runs (114 atoms): 330 to 2,179 s each on 16 vCPUs (AMD EPYC, Intel Xeon)."]}